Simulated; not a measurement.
{"formula": "Ba2AlTaS6", "space_group": "R-3m", "property": "effective masses", "method": {"name": "r²SCAN without spin–orbit coupling or phonons, as the bare bands' conductivity masses, averaged over each edge's carriers at 300 K", "program": "The DFT code and BoltzTraP2 26.3.1", "known_error": "In our tests against HSE06 with spin–orbit coupling, r²SCAN's mean masses were 8% off for the electrons of 12 semiconductors and 13% off for the holes of nine, which were mostly too light."}, "notes": ["A carrier's mass is the harmonic mean over directions.", "The distance to the next band is the least at one k-point, among the states within 0.1 eV of the edge."], "structure": {"cell": {"a": 6.841, "c": 34.133}, "sites": [["Ba", "6c", 0, 0, 0.1237], ["Ba", "6c", 0, 0, 0.2923], ["Al", "3a", 0, 0, 0], ["Al", "3b", 0, 0, 0.5], ["Ta", "6c", 0, 0, 0.414], ["S", "18h", 0.163, 0.837, 0.4579], ["S", "18h", 0.1642, 0.8358, 0.0405]], "relaxed_in": "r²SCAN", "starting_structure": "a calculated one from the Alexandria database"}, "values": {"electron_mass_mₑ": 0.48, "electron_masses_by_direction_mₑ": {"in the ab plane": 0.58, "along c": 0.36}, "electron_density_of_states_mass_mₑ": 0.45, "effective_density_of_conduction_states_at_300_K_per_cm3": 7.6e+18, "conduction_bottom_at": "Γ", "distance_to_the_next_conduction_band_eV": 0.41, "hole_mass_mₑ": 0.68, "hole_masses_by_direction_mₑ": {"in the ab plane": 0.56, "along c": 1.2}, "hole_density_of_states_mass_mₑ": 0.69, "effective_density_of_valence_states_at_300_K_per_cm3": 1.4e+19, "valence_top_at": "Γ", "distance_to_the_next_valence_band_eV": 0.25}, "ground_state": {"method": "r²SCAN", "program": "dft", "energy_above_hull_meV_per_atom": 88, "magnetic_order": "none"}, "notes_on_the_results": {"notes": ["The remaining notes are on the crystal's structure and ground state.", "At its size, the gap in r²SCAN is typically 20 to 40% too narrow, by our tests, and can be under half the real one."]}, "run_times": {"this_property": ["r²SCAN single point with band energies, 6 runs (20 atoms, 50 k-points): from 8 s (bands at 34 k-points) to 35 s (bands at 320 k-points) on 16 vCPUs (AMD EPYC), summing to 2.0 min.", "BoltzTraP2, band interpolation and Boltzmann transport (20 atoms, 10 bands, 216 irreducible k-points): 9 s on 4 vCPUs (AMD EPYC).", "Together these used 32 vCPU-minutes."]}}